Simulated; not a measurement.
{"formula": "Bi3GaS6", "space_group": "Cmc2_1", "property": "point defect", "of": {"defect": "S on Bi's site", "site": ["Bi", "8b", 0.1861, 0.3959, 0.0706]}, "method": {"name": "HSE06 supercell at one k-point, with the atoms held where r²SCAN+rVV10 left them after a search in PBEsol, and corrected for its size", "program": "VASP 6.6.1, with our DFT code for the band gap and the permittivities, and pydefect 0.10.1 for the correction"}, "notes": ["Charges from +1 to −1 were calculated, in a supercell of 60 atoms whose images lie 10.9 Å apart. There, at one mean-value k-point, away from Γ, VASP relaxed twelve defect structures with PBEsol, and then, with r²SCAN+rVV10, the best at each charge that the defect held. A relaxation stops, often at its first step in the second functional, once it is predicted to gain under 4 meV more in the first or 8 meV in the second, and that gain is counted. One that runs out of steps may have up to 50 meV left. The size correction (after Kumagai and Oba) uses a static permittivity of 40 to 90 by axis. Of two sites it is on the one that is lowest at a charge of +1, by 0.55 eV in PBEsol. Its other charges were started only there, and on another site its levels may differ.", "Only the nearest neighbours are listed, so longer bonds may be left out.", "The remaining notes are on the crystal's structure and ground state.", "Without spin–orbit coupling, the gap in r²SCAN+rVV10 of a compound of Pb, Bi or Po can be far wider than the real one, as it is in PbTe and Bi₂Te₃.", "With spin–orbit coupling a gap in r²SCAN+rVV10 is usually too narrow, so it needn't be nearer the real one than the gap without."], "structure": {"cell": {"a": 10.984, "b": 13.597, "c": 6.538}, "sites": [["Bi", "4a", 0, 0.1019, 0], ["Bi", "8b", 0.1861, 0.3959, 0.0706], ["Ga", "4a", 0, 0.3022, 0.6146], ["S", "4a", 0, 0.2798, 0.2744], ["S", "4a", 0, 0.4553, 0.7572], ["S", "8b", 0.1608, 0.028, 0.2877], ["S", "8b", 0.1639, 0.2353, 0.7826]], "relaxed_in": "r²SCAN+rVV10", "starting_structure": "a calculated one from the Alexandria database"}, "values": {"host_band_gap_eV": 2.14, "stable_charges": [1, -1], "transition_levels": [{"charges": "+1/-1", "above_valence_band_eV": 0.95, "below_conduction_band_eV": 1.19}]}, "ground_state": {"method": "r²SCAN+rVV10", "program": "our DFT code", "energy_above_hull_meV_per_atom": 34, "magnetic_order": "none"}, "notes_on_the_results": {"notes": ["VASP then ran HSE06 on three of the defect's structures and on the perfect cell, with the atoms held. Those are the states that were stable in r²SCAN or might become so, and the hybrid hasn't tested any other charge. The valence-band top is the perfect cell's highest level, moved by r²SCAN's step from its k-point to the true top, and the gap of 2.1 eV is HSE06's by our DFT code. These values leave out spin–orbit coupling, which narrows the ground state's gap by 0.51 eV.", "As the Fermi level rises through the gap, the defect's charge goes from +1 to −1. (+1/−1) lies 0.95 eV above the valence-band top and 1.19 eV below the conduction-band bottom. It takes more than one electron at once (negative U), and there the charge 0 lies 0.11 eV higher.", "Counting from the valence-band top, the study from r²SCAN+rVV10's energies, in the same gap, has (+1/−1) at 0.92 eV.", "At a charge of +1, it has 3 S at 2.04 to 2.14 Å, where Bi had 7 S at 2.71 to 3.12 Å (of which 4 S are now 3.43 to 3.88 Å away), and lies 0.9 Å off the site. At a charge of −1, it has 2 S at 2.02 to 2.07 Å, where Bi had 7 S at 2.71 to 3.12 Å (of which 5 S are now 3.08 to 3.62 Å away), and lies 0.9 Å off the site."], "on_the_method": {"known_error": "This sort of defect wasn't checked systematically, but donors' levels deeper than 0.1 eV were 0.3 eV from measured ones on average, and anion vacancies' 0.5 eV."}}, "run_times": {"this_property": ["Our DFT code, r²SCAN single point, 2 runs (20 atoms): 16 s (24 k-points) and 53 s (90 k-points) on 4 vCPUs (AMD EPYC).", "Our DFT code, r²SCAN single point with band energies, 2 runs (20 atoms, 24 k-points): 20 s (bands at 36 k-points) and 21 s (bands at 50 k-points) on 16 vCPUs (AMD EPYC).", "Our DFT code, r²SCAN single point with band energies (20 atoms, 24 k-points, bands at 7 k-points): 23 s on 4 vCPUs (AMD EPYC).", "Our DFT code, HSE06 single point with band energies (20 atoms, 36 k-points, bands at 6 k-points): 2.6 min on 32 vCPUs (Intel Xeon).", "Our DFT code, r²SCAN single point with band energies (20 atoms, 54 k-points, bands at 4 k-points): 37 s on 4 vCPUs (Intel Xeon).", "Our DFT code, r²SCAN DFPT Γ-point phonons, permittivity and Born charges with their ground state (20 atoms, 36 k-points, further k-points of its own for the field's response): 2.5 min on 16 vCPUs (Intel Xeon).", "Our DFT code, r²SCAN DFPT Γ-point phonons with their ground state (20 atoms, 120 k-points): 8.0 min on 16 vCPUs (Intel Xeon).", "pydefect, finite-size charge corrections, 13 runs: 2 to 3 s each on 4 vCPUs, summing to 27 s.", "Its runs, timed or not, include those on the perfect crystal, and the semilocal search for the defect's structures."]}}